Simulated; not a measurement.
{"formula": "BaCa3Ga2", "space_group": "Cmmm", "property": "altermagnetism and spin splitting", "method": {"name": "r²SCAN", "program": "dft", "known_error": "Its classing of a given order agreed with a second analysis for all 137 antiferromagnets in our tests, so it is as sure as the calculated order and structure."}, "caution": "The crystal's structure or ground state is in some doubt; see the notes after the results.", "structure": {"cell": {"a": 8.347, "b": 12.425, "c": 4.227}, "sites": [["Ba", "2a", 0, 0, 0], ["Ca", "2c", 0.5, 0, 0.5], ["Ca", "4f", 0.25, 0.25, 0.5], ["Ga", "4i", 0, 0.3064, 0]], "relaxed_in": "r²SCAN", "starting_structure": "a calculated one from the Alexandria database"}, "values": {"is_altermagnet": false, "largest_spin_moment_within_a_sphere_μB": 0.2}, "ground_state": {"method": "r²SCAN", "program": "dft", "energy_above_hull_meV_per_atom": 157, "magnetic_order": "antiferromagnetic"}, "notes_on_the_results": {"notes": ["In the calculated order, spins are parallel out to 4.23 Å, and opposed in all of the Ga–Ga pairs at 4.40 Å and in none at 4.81 Å. The real crystal's pattern can be another.", "It isn't an altermagnet, since a translation takes one spin's atoms to the other's, which makes the two spins' bands the same at every k-point. None of the orders that were searched is one.", "The remaining notes are on the crystal's structure and ground state.", "The crystal's relaxation began in space group P6/mmm with 6 atoms in the primitive cell, and didn't keep that symmetry.", "DFT often gives a metal weak moments that the real one lacks, so this one's may not be real."]}}